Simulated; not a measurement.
{"material": "amorphous Si₃₇B₃₃Al₃₀ oxide", "family": "silicate glasses and oxynitrides", "design": {"base": "Si", "second": "Al", "second_percent": 30, "third": "B", "third_percent": 33, "fourth": null, "fourth_percent": 0, "nitrogen": 0}, "nominal_atomic_percent": {"Al": 11.17, "B": 12.29, "O": 62.76, "Si": 13.78}, "method": "One cell of this glass, which learned potentials quenched from the melt and DFT then relaxed. One cell's values scatter about the glass's. Springs kept the hot anions from pairing. So fast a quench leaves more disorder than a real glass has, and the composition may really crystallise or unmix. VASP then calculated the cells in r²SCAN+rVV10 at one k-point, without spin. A cell counts as relaxed if no force is over 0.15 eV/Å. A learned potential proposes how the ions follow a strain or a field, and directions in which it slides are pinned. That can leave one cell's modulus a fifth too high. The moduli are Voigt's averages, an upper bound. Neighbours are counted within 1.32 times the cation's usual distance to its three nearest anions, and their means are over the cations. The mean bond length averages each kind of bond's median. The formation energy is from the elements' crystals and molecules, whose runs had their own cutoff and k-meshes, with no correction. The electrons' responses are plain r²SCAN's. The spectrum is of independent electrons on a finer mesh, with the empty bands raised by HSE06's shift. Tauc's line is fitted where α is 30,000 to 200,000 per cm, and no gap is given where it ends well below the cells' lowest transitions. The index is at 633 nm, from ε∞ in a finite field, with that spectrum's dispersion.", "check_against_measurements": {"summary": "Against measurements on dense films and bulk glasses of oxides and oxynitrides, this method's mean error, and its root-mean-square error in a change, were: density 1% low and 5% (45 cases); Young's modulus 18% low and 21% (29 cases); index 1% high and 3% (34 cases); dielectric constant κ 3% low and 37% (76 cases); Tauc gap 13% low and 23% (31 cases, and 1 with no value). Over amorphous materials of all sorts, they were 1% high and 2% for 50 bond lengths, and 1% high and 13% for 53 coordination numbers. No formation energy or thermal conductivity was compared.", "properties": {"density": {"bar": "met", "least_change_taken_as_resolved": "12%"}, "Young's modulus": {"bar": "missed, with an error in a change of 21% (23% among films), against a bar of 11% and 64% for predicting no change", "least_change_taken_as_resolved": "26%"}, "refractive index": {"bar": "missed, with an error in a change of 4.1% among films, against a bar of 3.5% and 19% for predicting no change", "least_change_taken_as_resolved": "7%"}, "dielectric constant κ": {"bar": "missed, with an error in a change of 37% (45% among films), against a bar of 15% and 90% for predicting no change", "least_change_taken_as_resolved": "57%"}, "Tauc gap": {"bar": "missed, with an error in a change of 23%, against a bar of 9% and 39% for predicting no change", "least_change_taken_as_resolved": "26%"}, "mean bond length": {"bar": "missed, with an error in a change of 2.7% among films, against a bar of 2% and 22% for predicting no change", "least_change_taken_as_resolved": "4%"}, "mean coordination number": {"bar": "missed, with an error in a change of 13% (15% among films), against a bar of 10% and 69% for predicting no change", "least_change_taken_as_resolved": "17%"}}}, "atoms_in_the_cell": {"Al": 11, "B": 13, "O": 64, "Si": 14}, "density_g_per_cm3": 2.298, "youngs_modulus_gpa": 47.57, "mean_coordination": 3.711, "mean_bond_length_angstrom": 1.596, "formation_energy_ev_per_atom": -2.846, "bulk_modulus_gpa": 36.685, "shear_modulus_gpa": 18.526, "failures": [], "structure_from_the_learned_potential": {"cubic_cell_side_angstrom": 10.981, "positions_angstrom": {"Al": [[8.687, 1.045, 5.541], [5.992, 9.014, 7.742], [10.356, 7.353, 9.535], [3.597, 0.858, 2.695], [3.165, 2.613, 10.537], [4.242, 6.962, 9.411], [8.389, 10.76, 0.498], [4.333, 0.442, 8.596], [1.45, 8.242, 5.356], [5.93, 2.866, 9.57], [1.437, 6.902, 7.778]], "B": [[9.925, 4.449, 2.485], [8.501, 9.261, 8.957], [1.423, 9.97, 7.019], [9.82, 5.19, 4.792], [7.033, 3.009, 6.69], [0.009, 0.994, 7.251], [2.418, 4.865, 9.262], [3.681, 3.761, 6.133], [1.529, 10.078, 2.123], [7.022, 0.331, 9.188], [10.148, 9.509, 2.077], [4.206, 1.902, 4.683], [3.147, 10.961, 5.858]], "O": [[6.427, 3.609, 7.91], [7.875, 8.057, 4.779], [7.825, 4.142, 10.838], [2.018, 0.142, 2.754], [4.389, 2.624, 5.816], [6.919, 3.798, 5.585], [9.793, 3.135, 2.825], [10.827, 6.57, 8.1], [7.213, 3.288, 2.306], [5.456, 3.325, 0.205], [9.72, 8.928, 9.263], [9.822, 9.859, 0.85], [3.564, 0.193, 7.095], [6.003, 10.774, 8.416], [7.613, 8.653, 8.178], [7.004, 1.54, 9.696], [9.241, 6.278, 10.287], [4.063, 6.133, 2.895], [10.687, 8.489, 5.188], [2.718, 6.163, 8.788], [3.822, 10.435, 9.934], [2.501, 8.011, 4.005], [4.509, 10.342, 1.834], [6.904, 9.959, 0.949], [6.202, 5.548, 1.448], [10.304, 0.878, 6.11], [1.964, 10.238, 5.688], [1.725, 5.455, 3.695], [4.656, 8.165, 8.294], [10.066, 4.836, 1.213], [0.474, 9.357, 2.486], [6.404, 5.899, 4.035], [0.971, 7.763, 10.279], [3.064, 4.371, 10.328], [1.711, 6.489, 6.045], [4.32, 2.097, 9.209], [1.606, 8.635, 7.22], [10.214, 3.726, 9.853], [5.813, 9.357, 6.05], [1.848, 7.05, 1.675], [3.774, 0.541, 4.742], [5.374, 5.616, 9.151], [10.931, 2.12, 7.994], [8.224, 1.476, 3.963], [8.383, 10.219, 5.396], [1.507, 2.175, 10.164], [2.411, 3.874, 5.671], [9.218, 9.301, 3.062], [2.233, 9.636, 0.9], [4.295, 2.285, 3.405], [10.889, 4.639, 5.442], [3.411, 1.263, 0.853], [4.234, 4.714, 6.918], [1.466, 4.209, 8.537], [0.785, 10.892, 7.724], [8.741, 5.564, 5.511], [8.099, 10.53, 9.62], [9.841, 5.424, 3.447], [8.564, 1.282, 1.296], [6.353, 10.097, 3.626], [5.807, 7.952, 2.343], [7.619, 1.823, 6.731], [6.48, 6.064, 6.705], [3.654, 7.676, 10.887]], "Si": [[9.35, 4.769, 10.745], [9.282, 8.916, 4.627], [1.434, 5.088, 5.232], [2.134, 7.879, 0.341], [0.528, 3.018, 9.204], [5.622, 5.11, 7.676], [5.996, 9.528, 2.152], [2.564, 6.696, 3.073], [6.936, 9.404, 4.969], [6.657, 4.064, 1.005], [8.448, 2.227, 2.577], [5.634, 6.382, 2.692], [7.153, 5.415, 5.363], [3.544, 10.639, 0.463]]}}, "structure_relaxed_by_dft": {"cubic_cell_side_angstrom": 11.024, "positions_angstrom": {"Al": [[8.537, 1.089, 5.465], [5.984, 8.972, 7.712], [10.504, 7.394, 9.912], [3.841, 1.002, 2.604], [3.247, 2.602, 10.383], [4.183, 7.057, 9.333], [8.201, 10.517, 0.55], [4.425, 0.409, 8.539], [1.521, 8.415, 5.38], [6.088, 2.813, 9.404], [1.335, 7.201, 7.891]], "B": [[9.978, 3.404, 2.657], [8.227, 8.952, 9.346], [1.384, 10.2, 6.952], [9.849, 4.665, 4.857], [6.977, 3.052, 6.609], [10.868, 1.184, 7.176], [2.328, 4.935, 9.284], [3.7, 3.986, 6.073], [1.695, 10.324, 2.092], [7.095, 0.247, 9.113], [10.284, 9.95, 2.102], [4.266, 2.019, 4.694], [3.199, 0.08, 5.824]], "O": [[6.447, 3.706, 7.833], [8.065, 8.104, 4.649], [8.271, 4.592, 0.247], [2.253, 0.318, 2.709], [4.32, 2.777, 5.816], [6.927, 3.825, 5.494], [9.534, 2.224, 2.134], [10.746, 6.993, 8.27], [7.136, 3.313, 2.248], [5.884, 3.555, 10.914], [9.132, 8.424, 10.142], [9.885, 10.429, 0.935], [3.57, 0.254, 7.086], [6.07, 10.75, 8.319], [7.511, 8.474, 8.338], [7.205, 1.517, 9.434], [10.473, 6.038, 10.941], [3.847, 5.961, 2.936], [10.811, 8.675, 5.174], [2.596, 6.26, 8.835], [3.964, 10.508, 9.93], [2.551, 8.116, 4.021], [4.727, 10.507, 1.732], [7.024, 9.297, 0.985], [6.105, 5.612, 1.475], [10.163, 1.134, 6.038], [1.99, 10.418, 5.626], [1.417, 5.753, 3.779], [4.524, 8.286, 8.204], [10.415, 4.389, 1.84], [0.576, 9.69, 2.409], [6.236, 5.977, 4.054], [1.06, 8.185, 10.284], [3.121, 4.352, 10.217], [1.67, 6.713, 6.174], [4.478, 2.066, 9.165], [1.609, 8.885, 7.238], [10.437, 3.431, 10.343], [5.918, 9.228, 6.009], [1.876, 7.251, 1.646], [3.898, 0.638, 4.753], [5.416, 5.831, 9.037], [10.807, 2.243, 8.029], [7.839, 1.425, 3.948], [8.402, 10.274, 5.418], [1.682, 2.027, 9.919], [2.428, 4.163, 5.638], [9.391, 9.653, 3.101], [2.417, 9.8, 0.904], [4.443, 2.403, 3.416], [10.894, 4.865, 5.711], [3.602, 1.381, 0.752], [4.336, 4.934, 6.804], [1.272, 4.313, 8.675], [0.647, 0.087, 7.567], [8.77, 5.503, 4.912], [7.981, 10.382, 9.736], [9.905, 3.602, 4.011], [7.453, 0.86, 1.312], [6.417, 9.998, 3.574], [5.334, 7.946, 2.466], [7.465, 1.826, 6.666], [6.722, 6.087, 6.634], [3.704, 7.756, 10.861]], "Si": [[9.903, 4.625, 0.296], [9.405, 9.079, 4.607], [1.351, 5.337, 5.341], [2.223, 8.088, 0.324], [0.526, 2.956, 9.279], [5.722, 5.258, 7.601], [5.97, 9.379, 2.151], [2.459, 6.799, 3.084], [7.027, 9.361, 4.923], [6.854, 4.264, 0.961], [7.948, 1.897, 2.428], [5.404, 6.346, 2.714], [7.194, 5.42, 5.205], [3.717, 10.779, 0.408]]}}, "run_times": ["melt and quench on the learned potential PET-MAD-S 1.6, 2 runs (102 atoms): 6,199 to 6,276 s each on 4 vCPUs (AMD EPYC).", "r²SCAN+rVV10 relaxation in VASP, 6 runs (102 atoms): 291 to 1,932 s each on 16 vCPUs (AMD EPYC).", "r²SCAN response to a field in VASP, 4 runs (102 atoms): 893 to 1,810 s each on 16 vCPUs (AMD EPYC, Intel Xeon).", "r²SCAN+rVV10 force constants in VASP, 4 runs (102 atoms): 362 to 651 s each on 16 vCPUs (AMD EPYC, Intel Xeon).", "r²SCAN+rVV10 elastic constants in VASP, 6 runs (102 atoms): 612 to 1,206 s each on 16 vCPUs (AMD EPYC, Intel Xeon).", "HSE06 levels in VASP, 4 runs (102 atoms): 95 to 180 s each on 16 vCPUs (AMD EPYC, Intel Xeon).", "r²SCAN optical spectrum in VASP, 4 runs (102 atoms): 381 to 806 s each on 16 vCPUs (AMD EPYC, Intel Xeon).", "melt and quench on the learned potential PET-MAD-S 1.6 (with VASP's single points, to correct its pressure), 4 runs (102 atoms): 8,224 to 8,435 s each on 4 vCPUs (AMD EPYC)."]}